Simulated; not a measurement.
{"formula": "Y2ZnGa8", "space_group": "P4/mmm", "property": "Bader charges", "method": {"name": "r²SCAN, with Bader's analysis of the density", "program": "our DFT code", "known_error": "In our tests on over 100 crystals, our DFT code's and VASP's mean charges of an element differed by 0.01 e in the median, and by about 0.3 e at most, in perchlorates, where our DFT code's match a calculation with all the electrons."}, "notes": ["Sites are numbered by element in the order of the structure's list, and are given only where an element's atoms differ by 0.05 e or more.", "A Bader charge is not an oxidation state: in a salt it's usually smaller, and in an alloy it also counts how the atoms share the space.", "Our own script averages the atoms' charges, and gives any maximum of the density on a bond between two like atoms of a non-metal or metalloid to those atoms.", "Electrons between the atoms, as in an electride, count as an atom's unless the density has a maximum there."], "structure": {"cell": {"a": 4.373, "c": 10.918}, "sites": [["Y", "2g", 0, 0, 0.311], ["Zn", "1a", 0, 0, 0], ["Ga", "2e", 0, 0.5, 0.5], ["Ga", "2h", 0.5, 0.5, 0.3026], ["Ga", "4i", 0, 0.5, 0.125]], "relaxed_in": "r²SCAN", "starting_structure": "a calculated one from the Alexandria database"}, "values": {"mean_charges_e": {"Y": 1.51, "Zn": -0.08, "Ga": -0.37}, "charges_of_unlike_sites_e": {"Ga1": -0.53, "Ga2": -0.42, "Ga3": -0.26}, "mean_basin_volumes_Å3": {"Y": 15.4, "Zn": 14.4, "Ga": 20.5}}, "ground_state": {"method": "r²SCAN", "program": "our DFT code", "energy_above_hull_meV_per_atom": 88, "magnetic_order": "none"}, "run_times": {"this_property": ["Our DFT code, r²SCAN single point with Bader charges (11 atoms, 432 k-points): 55 s on 4 vCPUs (Intel Xeon)."]}}